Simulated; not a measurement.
{"formula": "Ta3Zn", "space_group": "P4/mmm", "property": "relaxed structure and formation energy", "method": {"name": "r²SCAN", "program": "dft", "known_error": "On alloys and other crystals with few anions or none in our tests, it missed measured formation enthalpies by 0.05 eV per atom and volumes by 1.5% on average. Its competing phases and elements may have used any of our builds. Put on one zero, their energies agreed within 0.13 meV per atom in nine of ten, but about one magnetic run in fifty ended in another state."}, "notes": ["A learned potential took the relaxation's first steps, and DFT finished it. No distortion of lower symmetry was looked for, except any that an order of spins or orbitals brings, so the crystal may be unstable against one.", "The values with spin–orbit coupling rest on a further run, with no atom moved. All the others leave it out.", "The hull is built from a list of measured and predicted phases of these elements, in the same method. Most of those were relaxed by a learned potential and then loosely by DFT, which in a few left the potential's cell as it was.", "In our tests the cohesive energies of 22 transition metals missed by 0.4 eV per atom on average, and a compound carries its elements' errors in proportion.", "The states at the Fermi level are averaged over about 0.1 eV.", "A label such as Ta1 counts that element's sites, in the structure's order.", "The formation energy is relative to bcc Ta and hcp Zn.", "Our list of phases has no other structure of this formula, so none was compared."], "values": {"formation_energy_eV_per_atom": -0.004, "energy_above_hull_meV_per_atom": 75, "cohesive_energy_eV_per_atom": 6.34, "band_gap_eV": 0.0, "states_at_fermi_level_per_eV_per_atom": 0.78, "unenhanced_sommerfeld_coefficient_mJ_per_K2_per_mol_of_atoms": 1.83, "density_g_per_cm3": 14.88, "volume_Å3_per_atom": 16.97, "magnetic_order": "none", "formation_energy_with_spin_orbit_eV_per_atom": -0.004, "band_gap_with_spin_orbit_eV": 0.0, "states_at_fermi_level_with_spin_orbit_per_eV_per_atom": 0.8, "dimensions_of_bonding": 3, "is_polar": false, "nearest_neighbours_Å": {"Ta–Zn": 2.8, "Ta–Ta": 2.82}, "neighbours": {"Ta1": "12 Ta (8 at 2.82 and 4 at 3.34 Å) and 2 Zn at 3.04 Å", "Ta2": "4 Zn at 2.80 Å and 10 Ta at 2.82 to 3.34 Å", "Zn": "10 Ta (8 at 2.80 and 2 at 3.04 Å)"}, "shortest_distances_of_other_pairs_Å": {"Zn–Zn": 3.34}, "lowest_mixture_of_other_formulas": [{"formula": "Ta4Zn3", "space_group": "P6/mmm", "share_of_atoms": 0.583, "formation_energy_eV_per_atom": -0.128, "structure_is_from": "Alexandria"}, {"formula": "Ta", "space_group": "P-42_1m", "share_of_atoms": 0.417, "formation_energy_eV_per_atom": -0.01, "lies_below_the_elements_reference": true, "structure_is_from": "the Materials Project"}], "energy_above_that_mixture_meV_per_atom": 75}, "structure": {"cell": {"a": 3.342, "c": 6.077}, "sites": [["Ta", "1a", 0, 0, 0], ["Ta", "2h", 0.5, 0.5, 0.2539], ["Zn", "1b", 0, 0, 0.5]], "relaxed_in": "r²SCAN", "before_relaxation": {"source": "a calculated one from the Alexandria database", "space_group": "P4/mmm", "cell": {"a": 3.367, "c": 6.1}, "sites": [["Ta", "1a", 0, 0, 0], ["Ta", "2h", 0.5, 0.5, 0.2536], ["Zn", "1b", 0, 0, 0.5]]}}, "notes_on_the_results": {"notes": ["The relaxed crystal is itself among the listed phases, one from Alexandria.", "No lower state came from starting with parallel spins."]}, "run_times": {"relaxation_and_ground_state": ["The learned potential PET-MAD, first guess at the structure, which DFT may not use (4 atoms): 17 s on 4 vCPUs (AMD EPYC).", "r²SCAN single point, 4 runs (4 atoms): from 5 s (486 k-points, light settings) to 8 s (486 k-points, spin-polarised, light settings) on 4 vCPUs (AMD EPYC), summing to 27 s.", "r²SCAN relaxation (4 atoms, 512 k-points, 4 steps): 8 s on 4 vCPUs (AMD EPYC).", "r²SCAN relaxation (4 atoms, 3,150 k-points, 6 steps): 12 s on 16 vCPUs (AMD EPYC).", "r²SCAN single point with band energies (4 atoms, 648 k-points, bands at 288 k-points): 10 s on 4 vCPUs (AMD EPYC).", "r²SCAN single point with density of states (4 atoms, 2,000 k-points): 13 s on 4 vCPUs (AMD EPYC).", "r²SCAN+SOC single point with density of states (4 atoms, 2,000 k-points): 13 s on 16 vCPUs (AMD EPYC).", "Together these used 12 vCPU-minutes."]}}